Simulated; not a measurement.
{"formula": "Hf2Zr4C3S3", "space_group": "C2/c", "property": "relaxed structure and formation energy", "method": {"name": "r²SCAN", "program": "dft", "known_error": "On compounds other than oxides and halides in our tests, it missed measured formation enthalpies by 0.06 eV per atom and volumes by 1.6% on average. Its competing phases and elements may have used any of our builds. Put on one zero, their energies agreed within 0.13 meV per atom in nine of ten, but about one magnetic run in fifty ended in another state."}, "notes": ["A learned potential took the relaxation's first steps, and DFT finished it. No distortion of lower symmetry was looked for, except any that an order of spins or orbitals brings, so the crystal may be unstable against one.", "The values with spin–orbit coupling rest on a further run, with no atom moved. All the others leave it out.", "The hull is built from a list of measured and predicted phases of these elements, in the same method. Most of those were relaxed by a learned potential and then loosely by DFT, which in a few left the potential's cell as it was.", "In our tests the cohesive energies of 22 transition metals missed by 0.4 eV per atom on average, and a compound carries its elements' errors in proportion.", "The states at the Fermi level are averaged over about 0.1 eV.", "A label such as Zr1 counts that element's sites, in the structure's order.", "Our list of phases has no other structure of this formula, so none was compared."], "structure": {"cell": {"a": 10.235, "b": 5.911, "c": 12.606, "beta": 105.69}, "sites": [["Hf", "8f", 0.0509, 0.0838, 0.9011], ["Zr", "8f", 0.1168, 0.4178, 0.1005], ["Zr", "8f", 0.216, 0.4161, 0.3995], ["C", "4c", 0.25, 0.25, 0], ["C", "8f", 0.0817, 0.2452, 0.5], ["S", "4e", 0, 0.5883, 0.25], ["S", "8f", 0.1642, 0.081, 0.2498]], "relaxed_in": "r²SCAN", "before_relaxation": {"source": "a calculated one from the Open Quantum Materials Database", "space_group": "C2/c", "cell": {"a": 10.24, "b": 5.912, "c": 12.656, "beta": 105.64}, "sites": [["Hf", "8f", 0.0507, 0.0838, 0.9007], ["Zr", "8f", 0.117, 0.4175, 0.1011], ["Zr", "8f", 0.2159, 0.4161, 0.3989], ["C", "4c", 0.25, 0.25, 0], ["C", "8f", 0.0816, 0.245, 0.5], ["S", "4e", 0, 0.5888, 0.25], ["S", "8f", 0.1638, 0.0802, 0.2498]]}}, "values": {"formation_energy_eV_per_atom": -1.532, "energy_above_hull_meV_per_atom": 1, "cohesive_energy_eV_per_atom": 7.13, "band_gap_eV": 0.0, "states_at_fermi_level_per_eV_per_atom": 0.16, "unenhanced_sommerfeld_coefficient_mJ_per_K2_per_mol_of_atoms": 0.39, "density_g_per_cm3": 7.73, "volume_Å3_per_atom": 15.3, "magnetic_order": "none", "formation_energy_with_spin_orbit_eV_per_atom": -1.531, "band_gap_with_spin_orbit_eV": 0.0, "states_at_fermi_level_with_spin_orbit_per_eV_per_atom": 0.16, "dimensions_of_bonding": 3, "is_polar": false, "nearest_neighbours_Å": {"Hf–C": 2.29, "Zr–C": 2.32, "Hf–S": 2.67}, "neighbours": {"Hf": "3 C (2 at 2.29 and 1 at 2.30 Å), 3 S at 2.67 Å, 2 Hf at 3.11 and 3.67 Å and 8 Zr (2 at 3.12, 4 at 3.41 and 2 at 3.42 Å) [HfC₃S₃ octahedron, angles 78 to 96°]", "Zr1 and Zr2": "3 C at 2.32 to 2.34 Å, 3 S at 2.69 Å, 4 Hf at 3.12 to 3.42 Å and 6 Zr at 3.13 to 3.63 Å [ZrC₃S₃ octahedron, angles 79 to 95°]", "C1": "2 Hf at 2.30 Å and 4 Zr at 2.32 Å", "C2": "2 Hf at 2.29 Å and 4 Zr (2 at 2.32 and 2 at 2.34 Å)", "S1 and S2": "2 Hf at 2.67 Å and 4 Zr at 2.69 Å"}, "lowest_mixture_of_other_formulas": [{"formula": "HfZrCS", "space_group": "P6_3mc", "share_of_atoms": 0.667, "formation_energy_eV_per_atom": -1.524, "structure_is_from": "OQMD"}, {"formula": "Zr2CS", "space_group": "P6_3/mmc", "share_of_atoms": 0.333, "formation_energy_eV_per_atom": -1.552, "structure_is_from": "the Materials Project"}], "energy_above_that_mixture_meV_per_atom": 1}, "notes_on_the_results": {"notes": ["Through its 3 C and 3 S, Hf shares a face with 1 Hf, edges with 1 Hf and 8 Zr, and corners with 1 Hf (Hf–C–Hf 180°) and 8 Zr. Through its 3 C and 3 S, each Zr shares a face with 1 Zr, edges with 4 Hf and 5 Zr, and corners with 4 Hf and 5 Zr (Zr–C/S–Zr 135 to 180°).", "The formation energy is relative to hcp Hf, ω-Zr (lower in r²SCAN than its usual form), graphite and orthorhombic S₈.", "The relaxed crystal is itself among the listed phases, one from OQMD.", "No lower state came from starting with parallel spins."]}, "run_times": {"relaxation_and_ground_state": ["The learned potential PET-MAD, first guess at the structure, which DFT may not use (24 atoms): 15 s on 4 vCPUs (AMD EPYC).", "r²SCAN single point, 5 runs (24 atoms): from 8 s (100 k-points, light settings) to 27 s (300 k-points) on 16 vCPUs, summing to 84 s.", "r²SCAN relaxation (24 atoms, 120 k-points, 5 steps): 37 s on 16 vCPUs (Intel Xeon).", "r²SCAN single point with band energies (24 atoms, 144 k-points, bands at 202 k-points): 32 s on 16 vCPUs (AMD EPYC).", "r²SCAN single point with density of states (24 atoms, 50 k-points, 400-point k-mesh for the density of states): 24 s on 16 vCPUs (Intel Xeon).", "r²SCAN+SOC single point with density of states (24 atoms, 50 k-points, 400-point k-mesh for the density of states): 2.8 min on 16 vCPUs (Intel Xeon).", "Together these used 94 vCPU-minutes."]}}